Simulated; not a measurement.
{"formula": "LaAg", "space_group": "Cmcm", "property": "relaxed structure and formation energy", "method": {"name": "r²SCAN", "program": "dft", "known_error": "On alloys and other crystals with few anions or none in our tests, it missed measured formation enthalpies by 0.05 eV per atom and volumes by 1.5% on average. Its competing phases and elements may have used any of our builds. Put on one zero, their energies agreed within 0.13 meV per atom in nine of ten, but about one magnetic run in fifty ended in another state."}, "notes": ["A learned potential took the relaxation's first steps, and DFT finished it. No distortion of lower symmetry was looked for, except any that an order of spins or orbitals brings, so the crystal may be unstable against one.", "The hull is built from a list of measured and predicted phases of these elements, in the same method. Most of those were relaxed by a learned potential and then loosely by DFT, which in a few left the potential's cell as it was.", "In our tests the cohesive energies of 22 transition metals missed by 0.4 eV per atom on average, and a compound carries its elements' errors in proportion.", "The states at the Fermi level are averaged over about 0.1 eV.", "The formation energy is relative to double hcp La and fcc Ag."], "caution": "Some of these results are doubtful; see the notes after them.", "values": {"formation_energy_eV_per_atom": -0.259, "energy_above_hull_meV_per_atom": 10, "cohesive_energy_eV_per_atom": 3.66, "band_gap_eV": 0.0, "states_at_fermi_level_per_eV_per_atom": 0.9, "unenhanced_sommerfeld_coefficient_mJ_per_K2_per_mol_of_atoms": 2.13, "density_g_per_cm3": 7.13, "volume_Å3_per_atom": 28.74, "magnetic_order": "ferromagnetic", "kind_of_order_is_decided_in_this_method": false, "net_moment_μB_per_formula_unit": 0.17, "dimensions_of_bonding": 3, "is_polar": false, "nearest_neighbours_Å": {"Ag–Ag": 2.98, "La–Ag": 3.21}, "neighbours": {"La": "7 Ag (2 at 3.21 and 5 at 3.28 Å) and 8 La (4 at 4.04, 2 at 4.07 and 2 at 4.09 Å)", "Ag": "2 Ag at 2.98 Å and 7 La (2 at 3.21 and 5 at 3.28 Å)"}, "lowest_mixture_of_other_formulas": [{"formula": "LaAg2", "space_group": "Imma", "share_of_atoms": 0.5, "formation_energy_eV_per_atom": -0.3, "structure_is_from": "the Materials Project"}, {"formula": "La2Ag", "space_group": "Pnma", "share_of_atoms": 0.5, "formation_energy_eV_per_atom": -0.181, "structure_is_by_analogy": true}], "energy_above_that_mixture_meV_per_atom": -18}, "measured": ["Measured on LaAg (CsCl type, Pm-3m): Sommerfeld coefficient 3.85 mJ/(K²·mol of atoms).", "Measured on LaAg (Pm-3m): Sommerfeld coefficient 4.95 mJ/(K²·mol of atoms).", "Measured on LaAg (Pm-3m): band gap 0 eV (a metal, no gap).", "Measured on LaAg (Pm-3m): volume 26.58 Å³/atom (diffraction)."], "structure": {"cell": {"a": 4.071, "b": 11.531, "c": 4.897}, "sites": [["La", "4c", 0, 0.1423, 0.25], ["Ag", "4c", 0, 0.4265, 0.25]], "relaxed_in": "r²SCAN", "before_relaxation": {"source": "a guess, made by putting other elements into another crystal's structure, and relaxing or resizing it with learned potentials", "space_group": "Cmcm", "cell": {"a": 4.036, "b": 11.762, "c": 4.795}, "sites": [["La", "4c", 0, 0.1448, 0.25], ["Ag", "4c", 0, 0.4278, 0.25]]}}, "notes_on_the_results": {"notes": ["The crystal lies 10 meV per atom above another structure of this formula, one built by analogy with a form of LaAu, in space group Pnma. That structure has a formation energy of −0.268 eV per atom and 28.6 Å³ per atom, and is listed with 8 atoms in its primitive cell. On its own mesh of k-points, that structure's gap is zero in r²SCAN.", "Another structure of this formula, one from the Materials Project in space group Pm-3m, lies 1 meV per atom below the crystal, which counts as a tie, and its volume is about 3% smaller.", "The relaxed crystal is itself among the listed phases, one built by analogy with a form of LaAu.", "The magnetic order is undecided, since a rougher run with opposed spins, which are slight within the atomic spheres, ended near or below parallel spins and wasn't followed up. DFT often gives a metal weak moments that the real one lacks, so this one's may not be real."]}, "run_times": {"relaxation_and_ground_state": ["The learned potential PET-MAD, first guess at the structure, which DFT may not use (4 atoms): 12 s on 4 vCPUs (Intel Xeon).", "r²SCAN single point, 8 runs: from 13 s (4 atoms, 420 k-points, light settings) to 1.9 min (4 atoms, 420 k-points, spin-polarised, light settings) on 4 vCPUs (Intel Xeon), summing to 6.8 min.", "r²SCAN single point, 2 runs (8 atoms, 192 k-points, spin-polarised, light settings): 9 to 27 s each on 16 vCPUs.", "r²SCAN relaxation, 3 runs (4 atoms): from 12 s (320 k-points, spin-polarised, 6 steps) to 85 s (1,920 k-points, spin-polarised, 7 steps) on 16 vCPUs, summing to 1.9 min.", "r²SCAN relaxation (4 atoms, 320 k-points, 6 steps): 33 s on 4 vCPUs (Intel Xeon).", "r²SCAN single point with band energies (4 atoms, 1,920 k-points, bands at 318 k-points, spin-polarised): 25 s on 16 vCPUs (Intel Xeon).", "Together these used 77 vCPU-minutes."]}}